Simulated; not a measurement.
{"formula": "Ba12Cl5F19", "space_group": "P-62m", "property": "Pockels effect", "method": {"name": "r²SCAN perturbation theory for χ⁽²⁾, the Raman tensors, the Born charges and the vibrations at Γ, in a clamped cell at 0 K and at low optical frequency", "program": "The DFT code, with our own scripts for combining those by Veithen, Gonze and Ghosez's formula", "known_error": "In our tests on ten bulk crystals with gaps over 1.5 eV in r²SCAN, a main entry was typically 16% from the measured one and 0.6 to 1.3 times it, but three or four times off against films of AlN and GaN, and other entries were rougher."}, "notes": ["r is in Voigt's notation, with x along a and z along c. Symmetry gives the entries that aren't listed, and all change sign in the inverted crystal.", "Each largest value is over all polarisations of the light and directions of the field. The field's sense, which isn't given, is the one that makes r positive, and its parts' signs follow that.", "A field E changes the refractive index n by −n³rE/2.", "The remaining notes are on the crystal's structure and ground state.", "The gap of a halide in r²SCAN is typically 25 to 35% too narrow, by our tests."], "values": {"largest_r_pm_per_V": 0.15, "largest_n3r_pm_per_V": 0.63, "largest_n3r_over_the_permittivity_along_the_field_pm_per_V": 0.07, "of_the_largest_r": {"light_polarised": "along a", "field": "along a", "electrons_part_pm_per_V": -0.07, "ions_part_pm_per_V": 0.23, "clamped_permittivity_along_the_field": 9.29, "vibrations_that_give_most": [{"frequency_cm-1": 190, "part_pm_per_V": -0.36, "kinetic_energy": "86% on F"}, {"frequency_cm-1": 127, "part_pm_per_V": -0.36, "kinetic_energy": "78% on Cl and 16% on Ba"}, {"frequency_cm-1": 109, "part_pm_per_V": 0.35, "kinetic_energy": "44% on Ba, 30% on F and 26% on Cl"}]}, "r_pm_per_V": {"r11": 0.15}, "electrons_parts_pm_per_V": {"r11": -0.07}, "ions_parts_pm_per_V": {"r11": 0.23}, "refractive_indices_for_light_polarised": {"across c": 1.612, "along c": 1.62}}, "structure": {"cell": {"a": 14.08, "c": 4.266}, "sites": [["Ba", "3f", 0.178, 0, 0], ["Ba", "3f", 0.6267, 0, 0], ["Ba", "6k", 0.1662, 0.4755, 0.5], ["Cl", "2c", "1/3", "2/3", 0], ["Cl", "3g", 0.8113, 0, 0.5], ["F", "1a", 0, 0, 0], ["F", "3f", 0.4386, 0, 0], ["F", "3g", 0.2797, 0, 0.5], ["F", "6j", 0.1823, 0.3759, 0], ["F", "6k", 0.1256, 0.6382, 0.5]], "relaxed_in": "r²SCAN", "starting_structure": "a calculated one from the Materials Project"}, "ground_state": {"method": "r²SCAN", "program": "dft", "energy_above_hull_meV_per_atom": 5, "magnetic_order": "none"}, "notes_on_the_results": {"notes": ["The electrons' response keeps r²SCAN's own gap, which is about 6.6 eV on its k-mesh, though a mesh can miss the band edges. The cell is clamped, as above its acoustic resonances, so the part that a piezoelectric strain adds is left out.", "An assumed error of 0.06 eV/Å² in the force constants could change the largest r by about 0.07 pm/V.", "The product n³r is largest for about the same light and field as r.", "The ratio of n³r to the clamped permittivity along the field is largest for about the same light and field as r."]}, "run_times": {"this_property": ["r²SCAN DFPT Raman tensors and χ⁽²⁾ with their ground state (36 atoms, 16 k-points, 20-point k-mesh for the density and further k-points of its own for the field's response): 3.6 min on 16 vCPUs (Intel Xeon).", "r²SCAN DFPT Γ-point phonons, permittivity and Born charges with their ground state (36 atoms, 24 k-points, further k-points of its own for the field's response): 1.9 min on 16 vCPUs (AMD EPYC).", "Together these used 87 vCPU-minutes."]}}